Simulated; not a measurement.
{"formula": "Ti8FeAu3", "space_group": "P4/mmm", "property": "plasma frequency and Fermi velocity", "method": {"name": "r²SCAN", "program": "The DFT code and BoltzTraP2 26.3.1", "known_error": "In our tests on 28 metals, its plasma frequencies missed the measured ones by 13% in the median and were mostly too high, most of all in the magnets Fe and FeSn, at 1.7 and 2.6 times the measured."}, "notes": ["BoltzTraP2 interpolated the bands from 288 irreducible k-points. The sums over the Fermi surface are at 300 K, without spin–orbit coupling. The plasma frequency is Drude's, unscreened. All electrons are taken to have one mean free path λ, which isn't calculated. Correlations that make electrons heavier are left out.", "The remaining notes are on the crystal's structure and ground state.", "r²SCAN puts the magnetic metals Cr, Fe and Co too low in energy beside many of their compounds, so one that has been made can seem unstable, most of all where that element is among its competing phases."], "values": {"plasma_frequency_eV": 3.15, "rms_fermi_velocity_1e5_m_per_s": 3.67, "resistivity_times_mean_free_path_1e-16_ohm_m2": 19.8, "lowest_plasma_frequency_eV": 2.09, "highest_plasma_frequency_eV": 3.57, "resistivity_times_mean_free_path_along_best_axis_1e-16_ohm_m2": 15.4, "resistivity_times_mean_free_path_along_worst_axis_1e-16_ohm_m2": 45.8}, "structure": {"cell": {"a": 2.983, "c": 21.893}, "sites": [["Ti", "2g", 0, 0, 0.1521], ["Ti", "2g", 0, 0, 0.3273], ["Ti", "2h", 0.5, 0.5, 0.0667], ["Ti", "2h", 0.5, 0.5, 0.4124], ["Fe", "1a", 0, 0, 0], ["Au", "1b", 0, 0, 0.5], ["Au", "2h", 0.5, 0.5, 0.2402]], "relaxed_in": "r²SCAN", "starting_structure": "a guess, made by putting other elements into a structure that a learned potential had relaxed, and scaling its cell"}, "ground_state": {"method": "r²SCAN", "program": "dft", "energy_above_hull_meV_per_atom": 75, "magnetic_order": "none"}, "notes_on_the_results": {"notes": ["The plasma frequency is 3.57 eV in the ab plane and 2.09 along c, with a root mean square of 3.15. On their own k-mesh, these sums have 0.46 states per eV and atom at the Fermi level.", "The resistivity times λ is 15.4 × 10⁻¹⁶ Ω m² in the ab plane and 45.8 along c, with a harmonic mean of 19.8."]}, "run_times": {"this_property": ["r²SCAN single point with band energies (12 atoms, 242 k-points, bands at 63 k-points): 23 s on 4 vCPUs (AMD EPYC).", "r²SCAN single point with band energies, 4 runs (12 atoms, 242 k-points): from 21 s (bands at 288 k-points) to 24 s (bands at 126 k-points) on 16 vCPUs, summing to 89 s.", "BoltzTraP2, band interpolation and Boltzmann transport, 3 runs (12 atoms): from 3 s (10 bands, 288 irreducible k-points) to 5 s (10 bands, 126 irreducible k-points) on 4 vCPUs (AMD EPYC), summing to 12 s.", "Together these used 26 vCPU-minutes."]}}